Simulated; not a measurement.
{"formula": "CdRuCl6", "space_group": "C2/m", "property": "refractive index and optical absorption", "method": {"name": "r²SCAN+rVV10 by independent particles, moved to HSE06's gap, without excitons, local fields, phonons or spin–orbit coupling", "program": "dft", "known_error": "We have no test on magnets, and in our tests on 54 other crystals with direct gaps over 1.2 eV, it missed the refractive index measured below the gap by 3% on average."}, "notes": ["The onsets share the error of HSE06's gap. In our one test on a magnet of a 4d or 5d metal HSE06's gap was about 2 eV wider than the measured one, and in 44 magnetic insulators of 3d metals it missed by 0.7 eV on average.", "The remaining notes are on the crystal's structure and ground state.", "Without a U, the gap in r²SCAN+rVV10 of a compound with moments on an open d shell can be several times too narrow.", "r²SCAN+rVV10 can choose the wrong magnetic order, or give one to a crystal that really has none."], "caution": "Some of these results are doubtful; see the notes after them.", "values": {"refractive_index_at_long_wavelengths": 1.99, "electronic_permittivity": 3.98, "refractive_index_at_589_nm": 2.21, "refractive_index_at_589_nm_by_polarisation": {"at 32° from a": 2.08, "along b": 2.16, "at 12° from c": 2.39}, "birefringence_at_long_wavelengths": 0.156, "birefringence_at_589_nm": 0.307, "abbe_number": null, "onset_of_direct_absorption_at_1_per_μm_eV": 2.08, "onset_above_band_gap_eV": 0.04, "onset_of_direct_absorption_at_10_per_μm_eV": 2.96, "direct_absorption_at_589_nm_per_μm": 1.6, "efficiency_of_an_ideal_solar_cell_0.5_μm_thick_by_direct_absorption_percent": 11.0}, "structure": {"cell": {"a": 7.545, "b": 9.776, "c": 6.49, "beta": 109.89}, "sites": [["Cd", "2a", 0, 0, 0], ["Ru", "2c", 0, 0, 0.5], ["Cl", "4i", 0.2644, 0, 0.3921], ["Cl", "8j", 0.132, 0.1668, 0.7671]], "relaxed_in": "r²SCAN+rVV10", "starting_structure": "a calculated one from the Alexandria database"}, "ground_state": {"method": "r²SCAN+rVV10", "program": "dft", "energy_above_hull_meV_per_atom": 75, "magnetic_order": "antiferromagnetic"}, "notes_on_the_results": {"notes": ["Every transition is moved up by 1.36 eV, which makes the least direct gap 2.05 eV, as in HSE06. That is also its band gap.", "The transition across r²SCAN+rVV10's least direct gap is forbidden or nearly so: its Kane energy 2|p|²/m is under 0.01 eV. No transition at that point up to 3.0 eV higher has a mean Kane energy of 1 eV.", "Some polarisation reaches 1 per μm at 2.07 eV, but from 2.29 to 2.75 eV none does, and only at 2.81 eV do they all. The first polarisation lies at 17° from c and the last at 42° from c, 60° apart. In between, the strongest absorption falls back to 0.00 per μm, at 2.46 eV.", "Up to 9 eV, the mean ε₂, smoothed by 0.1 eV, has 5 peaks, of which the lowest in energy and the most prominent are 0.33 at 2.2 eV, 3.9 at 3.6 eV, 4.1 at 5.8 eV and 3.8 at 7.0 eV.", "Light of 589 nm lies above the direct gap, so the index there is the real part of a complex one, which we haven't tested and which can change fast with the wavelength. The mean index rises by 0.1162 from 656 to 486 nm, for an Abbe number of 10.4, which doesn't count, since the crystal absorbs at or near those wavelengths.", "Sunlight (AM1.5G) offers 13.5 mA/cm² above the band gap of 2.05 eV, of which a film 500 nm thick on a mirror, with no reflection at its front, absorbs 6.9. With only the radiative loss of a perfect absorber with that gap, a film's efficiency would be 11.0%. That is as uncertain as the absorption near the edge.", "The shift exceeds the gap that it corrects, so the strength of the absorption near the edge is uncertain. Where that absorption is strong, the index is uncertain too, even at long wavelengths. In a magnet one shift for all transitions is crude, and those within an ion's own shell, which colour many such crystals, are missing. Local fields would lower the index and the absorption most for light polarised perpendicular to its chains.", "A weaker band lies below the main absorption, and the onset at 1 per μm may be either's.", "The remaining notes are on the crystal's structure and ground state.", "The ground state leaves out spin–orbit coupling, which is strong on Ru, and can change or remove the moments, and with them the order and any gap."]}, "run_times": {"this_property": ["HSE06 single point with band energies (16 atoms, 18 k-points, bands at 5 k-points, spin-polarised): 86 s on 16 vCPUs (Intel Xeon).", "r²SCAN+rVV10 single point with independent-particle optics (16 atoms, 96 k-points, 168 bands, k·p interpolation between the k-points, spin-polarised): 2.3 min on 16 vCPUs (Intel Xeon).", "r²SCAN+rVV10 single point with independent-particle optics (16 atoms, 96 k-points, 1 k-point for the optics, 35 empty bands, spin-polarised): 20 s on 16 vCPUs (AMD EPYC).", "Together these used 65 vCPU-minutes."]}}